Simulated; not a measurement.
{"property": "binding of a point defect to a dislocation", "host": "GaSb", "host_structure": "zinc-blende", "dislocation": "30° Shockley partial", "burgers_vector": "1/6⟨112⟩, 2.50 Å long", "line": "⟨110⟩", "glide_plane": "{111}", "core": "Ga core", "form": "glide set, with its core atoms paired along the line", "defect": "Si in place of Ga", "series": ["Substitutes for Ga, and its vacancy, at the 30° Shockley partial (Ga core) in GaSb, by defect", "Si in place of Ga at the dislocations of GaSb, by dislocation"], "definition": "The defect's energy in the perfect crystal less that at its best place found at the core, each over the same cell without it, so that a positive value means attraction. The defect is defined by the atoms added and removed, and may take any shape. The main value has the Fermi level at the middle of each method's own gap, and on each side the charge that HSE06 makes stable there, among those found. The cores' own bands keep their filling.", "cell": "A periodic cell of 576 atoms, 17.3 Å long along the line, has two straight dislocations of opposite sign, joined by a ribbon of intrinsic stacking fault. Each lies 21 Å from the nearest other, and the cell was strained to cancel its mean stress, except along the line. The two cores are chemically unlike, and can carry opposite charges, which shifts each one's electrostatic potential. One dislocation takes the defect.", "method": "Plane-wave PAW DFT in our DFT code, at 0 K, with no vibrations or spin–orbit coupling. Every run has a cutoff of 330 eV (the middle of its fade, and below the program's default for many elements), with our DFT code's larger frozen core for Sb, and Gaussian smearing of 0.01 eV. r²SCAN relaxed the structures, at its own lattice. The values in HSE06 and a dielectric-dependent r²SCAN hybrid (6.4% exact exchange, which is 1/ε∞ in r²SCAN) are single points on those. Each supercell's energy follows our DFT code's search for lower electronic states, magnetic ones included. The reference is a perfect supercell of 576 atoms with the same length along the line. Forces are under 0.02 eV/Å, at the k-point (¼, ¼, ¼). Charged cells have Kumagai and Oba's correction, with r²SCAN's static permittivity (a mean of 16.8), and the two cells are aligned by the potential at the atoms farthest from the cores. A charge counts only where our own test finds its carriers bound to the defect, and not spread through the cell or along a core. A carrier that only a hybrid's own relaxation would trap is missed.", "search": "At the core the learned potential PET-MAD made 62 relaxations, from unlike sites and from random leaps. At each charge of the main search another learned potential relaxed 42 starts. DFT relaxed 9 structures: the lowest of those and some sites picked for their strain or bonding, and at other charges its own lowest and some with a bond opened. The perfect crystal was searched likewise, with 5 in DFT.", "known_errors": "This kind of calculation missed its small check against measurements. In Si, r²SCAN binds neutral O 44% and neutral B 90% more strongly than measured, and neutral Au 53% more weakly, though measurements average over sites. A weaker check of sites, mostly against images of nitride alloys, passed with 9 of 10: in eight cases in GaN, AlN and diamond (four from one experiment) r²SCAN puts the solute on the observed side of the core, as its size alone would, and in GaN it picks the dislocation that gathers more Al, but not the one that gathers more Mg. Binding energies in other hosts, and the charge levels, are unchecked. In 15 repeats, a cell with 1.8 times the atoms changed r²SCAN's binding by 0.025 eV (3%) on average, and by up to 0.08 eV (20%) for a charged dopant in GaAs. In 5, a longer line changed it by 0.016 eV (1%) on average. In 29 random cases, two searches from different seeds, one twice as wide and neither with exchanges of atoms, gave main values within 0.05 eV in 25. For a vacancy and an interstitial in SiC they differed by 0.6 and 0.7 eV (19 and 66%). In 6 cases the energy at some charge differed by over 0.1 eV, so the other charges and the levels are less sure. On 67 bindings in 14 semiconductors, r²SCAN in VASP differed by 0.024 eV (2%) on average, and at most by 0.18 eV (43%), for Cu in InP. That leaves out five in which VASP ended in another spin state, and those in which it gave no value. In 58 tests of r²SCAN, PBEsol and RPBE on small cells, these settings gave forces within 0.5% of those at 600 eV with the default cores.", "doubts": ["A charged defect's binding here includes the electrostatic potential of a charged line, which depends on the distance to the other core, and in a real crystal on its screening.", "Some of these results are doubtful; see the notes after them."], "charge": {"at_the_core": 1, "in_the_perfect_crystal": 1}, "binding_energy_eV": {"r²SCAN": 0.52, "HSE06": 0.55, "dielectric-dependent r²SCAN hybrid": 0.54}, "agreement": "All find attraction. They span 0.03 eV, or 6% of their mean size.", "by_charge": {"+1": {"r²SCAN at the core": "1 Ga + 3 Sb at 2.53–2.65 Å, 0.0 μB", "r²SCAN in the perfect crystal": "4 Sb at 2.63 Å, 0.0 μB", "binding_eV": {"r²SCAN": 0.52, "HSE06": 0.55}}, "0": {"r²SCAN at the core": "leaves electrons in a band", "r²SCAN in the perfect crystal": "leaves electrons in a band"}, "−1": {"r²SCAN at the core": "leaves electrons in a band", "r²SCAN in the perfect crystal": "3 Sb + 3 Ga at 2.62–3.19 Å, 0.0 μB, and metastable, as freeing carriers to a band gains 1.23 eV"}}, "charge_levels": {"about": "Transitions between the charges that count, in eV above the perfect crystal's valence edge, so with no shallow, hydrogen-like ones. HSE06 has only the charges that r²SCAN makes stable in or near its gap, at the core or in the crystal. The core's are given only within the window in which the clean core stays neutral, as judged by the clean array's bands and by opening a bond to trap two carriers.", "r²SCAN": {"crystal's_gap": 0.42, "in_the_perfect_crystal": "none found", "window": [0.09, 0.36], "at_the_core": "none found", "binding_eV_with_the_Fermi_level_at_the_window's_ends": [0.52, 0.52]}, "HSE06": {"crystal's_gap": 0.78, "in_the_perfect_crystal": "none found", "window": [0.1, 0.69], "at_the_core": "none found", "binding_eV_with_the_Fermi_level_at_the_window's_ends": [0.55, 0.55]}}, "by_place": {"about": "r²SCAN's binding at each unlike place that it relaxed, with the charge +1 there and in the perfect crystal.", "columns": ["x from the core's middle (Å)", "y", "the clean site's volume (% over the crystal's)", "nearest atoms", "binding (eV)"], "rows": [[0.0, 0.6, -4.7, "1 Ga + 3 Sb at 2.53–2.65 Å", 0.52], [0.1, 0.6, -5.2, "1 Ga + 3 Sb at 2.53–2.66 Å", 0.52], [-1.2, 4.1, -4.9, "4 Sb at 2.58–2.62 Å", 0.35], [-11.2, 11.0, 0.1, "4 Sb at 2.62–2.63 Å", -0.01, "between the dislocations"], [2.0, -3.1, 5.0, "4 Sb at 2.64–2.69 Å", -0.01]]}, "structures_in_r²SCAN": {"about": "Of the main states. Atoms are given in Å from the guest, with z along the line, and at the core y normal to {111}. The crystal's nearest neighbours are 2.66 Å apart. A Löwdin charge depends on its basis, and suits only a comparison of the two places.", "clean_core": {"period_ang": 8.67, "in_8.67_ang_of_line": {"rings_of_3_4_5_or_7_atoms": {"5": 3}, "atoms_without_their_four_usual_neighbours": {"Ga bonded to 1 Ga and 3 Sb": 2}}, "shortest_and_longest_bonds_ang": {"Ga–Sb": [2.61, 2.76], "Ga–Ga": [2.51, 2.51]}, "least_and_greatest_bond_angle_deg": [87, 130]}, "at_the_core": {"ang_from_the_core's_middle": 0.6, "side": "the extra half-plane's (compressed)", "clean_site's_Voronoi_volume_percent_over_the_crystal's": -4.7, "clean_site's_neighbours": {"Ga": 1, "Sb": 3}, "electron's_potential_energy_at_the_clean_site_over_the_far_atoms'_eV": 0.5, "nearest_atoms": "1 Ga + 3 Sb at 2.53–2.65 Å", "ang_off_its_site": 0.04, "host_atoms_that_moved_over_0.3_bonds": 0, "Lowdin_charge_e": 0.01, "moment_added_to_the_cell_muB": 0.0, "charge_correction_eV": 0.04, "atoms": ["Si 0.00 0.00 0.00", "Ga 0.09 -0.02 2.53", "Sb -2.26 -1.13 -0.50", "Sb 0.00 2.48 -0.79", "Sb 2.10 -1.11 -1.18", "Ga 3.62 -0.30 0.90", "Ga -1.23 3.45 1.37", "Ga -3.55 -0.29 1.68", "Sb 2.35 -1.20 3.05", "Sb 0.06 2.47 3.43", "Ga -1.93 -3.78 -0.09", "Ga 2.51 3.31 -1.01", "Ga -3.40 -0.23 -2.78", "Sb -2.07 -1.11 3.75", "Sb 3.73 2.37 1.11", "Ga 1.91 -3.79 -1.70", "Sb -3.64 2.38 1.52", "Ga -1.19 3.25 -3.04"]}, "in_the_perfect_crystal": {"nearest_atoms": "4 Sb at 2.63 Å", "ang_off_its_site": 0.0, "host_atoms_that_moved_over_0.3_bonds": 0, "Lowdin_charge_e": 0.02, "moment_added_to_the_cell_muB": 0.0, "charge_correction_eV": 0.04, "atoms": ["Si 0.00 0.00 0.00", "Sb 0.00 2.63 0.00", "Sb -2.48 -0.88 0.00", "Sb 1.24 -0.88 2.15", "Sb 1.24 -0.88 -2.15", "Ga 1.24 -3.56 2.15", "Ga 1.24 -3.56 -2.15", "Ga 3.77 0.02 -2.15", "Ga 3.77 0.02 2.15", "Ga -1.27 3.53 -2.19", "Ga -1.27 3.53 2.19", "Ga -3.75 0.02 -2.19", "Ga -3.75 0.02 2.19", "Ga 2.53 3.53 0.00", "Ga -2.48 -3.56 0.00", "Ga -0.03 0.02 -4.34", "Ga -0.03 0.02 4.34"]}}, "notes_on_the_results": {"doubts": ["Our DFT code warned of gap_may_close in HSE06 and the dielectric-dependent r²SCAN hybrid."]}, "run_times": ["r²SCAN relaxation of the host alone in the dipole's cell, with a search for lower electronic states, in our DFT code (576 atoms): 65 s on one H100.", "a search of a defect's sites and shapes, with the learned potential PET-MAD, 2 runs (576 atoms): 131 to 212 s each on 16 vCPUs (AMD EPYC, Intel Xeon).", "r²SCAN relaxation of the defect in the dipole's cell, with a search for lower electronic states, in our DFT code, 9 runs (576 atoms): 60 to 174 s each on one H100.", "relaxations with a learned potential, and not DFT, 6 runs (576 atoms): 2 to 7 s each on one shared H100.", "HSE06 single point of the defect in the dipole's cell, with a search for lower electronic states, in our DFT code, 2 runs (576 atoms): 142 to 144 s each on one H100.", "HSE06 single point of the host alone in the dipole's cell, with a search for lower electronic states, in our DFT code (576 atoms): 136 s on one H100.", "r²SCAN relaxation of carriers that the clean core traps, in the dipole's cell, with a search for lower electronic states, in our DFT code, 2 runs (576 atoms): 66 to 72 s each on one H100.", "HSE06 single point of carriers that the clean core traps, in the dipole's cell, with a search for lower electronic states, in our DFT code (576 atoms): 133 s on one H100.", "dielectric-dependent r²SCAN hybrid single point of the defect in the dipole's cell, with a search for lower electronic states, in our DFT code (576 atoms): 177 s on one H100.", "dielectric-dependent r²SCAN hybrid single point of the host alone in the dipole's cell, with a search for lower electronic states, in our DFT code (576 atoms): 178 s on one H100.", "r²SCAN relaxation of the host alone in the perfect supercell, with a search for lower electronic states, in our DFT code (576 atoms): 57 s on one H100.", "r²SCAN relaxation of the defect in the perfect supercell, with a search for lower electronic states, in our DFT code, 5 runs (576 atoms): 60 to 206 s each on one H100.", "HSE06 single point of the defect in the perfect supercell, with a search for lower electronic states, in our DFT code (576 atoms): 142 s on one H100.", "HSE06 single point of the host alone in the perfect supercell, with a search for lower electronic states, in our DFT code (576 atoms): 136 s on one H100.", "dielectric-dependent r²SCAN hybrid single point of the defect in the perfect supercell, with a search for lower electronic states, in our DFT code (576 atoms): 177 s on one H100.", "dielectric-dependent r²SCAN hybrid single point of the host alone in the perfect supercell, with a search for lower electronic states, in our DFT code (576 atoms): 161 s on one H100."]}